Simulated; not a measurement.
{"formula": "C12H8Br2FeN4", "space_group": "Pnnm", "property": "lattice thermal conductivity", "of": {"temperature_K": 300}, "method": {"name": "the phonons' Boltzmann equation by relaxation times, with three-phonon and isotope scattering but none by spins, and wave-like tunnelling between branches, on forces from r²SCAN+rVV10", "program": "The DFT code and phono3py 4.13, with our own scripts for the force constants", "known_error": "In our tests near 300 K, some in PBEsol, crystals that were too anharmonic for this method or had imaginary modes came out at 0.3 to 4 times the measured value."}, "notes": ["Hydrogen's zero-point motion is large, and its effect on the force constants is left out. An element's sites are numbered in the order in which the structure lists them.", "The remaining notes are on the crystal's structure and ground state.", "Without a U, the gap in r²SCAN+rVV10 of a compound with moments on an open d shell can be several times too narrow.", "r²SCAN+rVV10 can choose the wrong magnetic order, or give one to a crystal that really has none."], "caution": "Some of these results are doubtful; see the notes after them.", "values": {"conductivity_W_per_m_K": null}, "structure": {"cell": {"a": 6.915, "b": 26.867, "c": 3.685}, "sites": [["Fe", "2a", 0, 0, 0], ["C", "4g", -0.0527, 0.2004, 0], ["C", "4g", 0.0142, 0.1125, 0], ["C", "4g", 0.0854, 0.1611, 0], ["C", "4g", 0.2853, 0.1689, 0], ["C", "4g", 0.3211, 0.0801, 0], ["C", "4g", 0.4027, 0.1272, 0], ["N", "4g", 0.1747, 0.7702, 0], ["N", "4g", 0.1289, 0.0726, 0], ["H", "4g", 0.1397, 0.8945, 0], ["H", "4g", 0.3438, 0.2062, 0], ["H", "4g", 0.4108, 0.047, 0], ["H", "4g", 0.4416, 0.869, 0], ["Br", "4g", 0.2561, 0.4711, 0]], "relaxed_in": "r²SCAN+rVV10", "starting_structure": "a measured one from the Crystallography Open Database"}, "ground_state": {"method": "r²SCAN+rVV10", "program": "dft", "energy_above_hull_meV_per_atom": 290, "magnetic_order": "antiferromagnetic"}, "notes_on_the_results": {"notes": ["The conductivity isn't settled, since the fitted force constants give imaginary phonons, among them one of 26i cm⁻¹ at Γ, moving the atoms mostly along c, with 67% of its kinetic energy on C (32% on C6 and 14% on C4), 17% on N (17% on N1) and 13% on H, so the crystal may be unstable at 0 K in this method, though the error from the fit or the k-points can be as large in a soft mode.", "With the imaginary modes simply left out, phono3py gives 1.1 W/(m K) at 300 K, as a mean over directions, with principal values from 0.52 to 1.6. That is by relaxation times and tunnelling, and without four-phonon scattering. It may be far off, and counts as no value. In our test in DFT, five real crystals with modes of up to 110i cm⁻¹ came out at 0.3 to 1.9 times their measured conductivities.", "The forces are those of the antiferromagnetic state that was calculated, at 0 K. Its spins then have less symmetry than the crystal, so the fit averages the force constants over their domains, and misses the harmonic forces by 0.4%. Heat that the spins carry is left out, and so is their scattering of phonons. That scattering would lower the lattice's part, above all where the spins are disordered. In our test at 300 K, MnF₂, MnO and MnTe, and NiO and Fe₂O₃ with a U, came out at 0.7 to 1.4 times their measured conductivities, but Cr₂O₃ at 3.4 times.", "Its harmonic spectrum, by frozen waves, leaves it unsettled whether any mode is imaginary. The lowest came out at 25i cm⁻¹ at Γ.", "The remaining notes are on the crystal's structure and ground state.", "The crystal's relaxation moved far from the starting structure.", "Its volume ends 7% smaller than in the measured structure from which it began. The calculation leaves out thermal and zero-point expansion."]}, "run_times": {"this_property": ["Drawing of randomly displaced supercells: 11 s on 4 vCPUs (Intel Xeon).", "r²SCAN+rVV10 single point, 22 runs (spin-polarised): from 2.6 min (324 atoms, 3 k-points) to 15 min (540 atoms, 4 k-points) on 16 vCPUs, summing to 2.3 h.", "PBEsol+U single point, 2 runs (108 atoms, 9 k-points, spin-polarised): 15 to 17 s each on 16 vCPUs (AMD EPYC).", "PBEsol+U search for the lowest filling of the orbitals (108 atoms, 4 k-points, spin-polarised, light settings): 2.7 min on 16 vCPUs (AMD EPYC).", "PBEsol+U relaxation, 3 runs (108 atoms, spin-polarised): from 29 s (9 k-points, 2 steps) to 71 s (9 k-points, 14 steps) on 16 vCPUs (AMD EPYC), summing to 2.6 min.", "PBEsol+U single point with band energies, 2 runs (108 atoms, 30 k-points, spin-polarised): 77 s (bands at 20 k-points) and 2.1 min (bands at 48 k-points) on 16 vCPUs (AMD EPYC).", "PBEsol+U DFPT permittivity and Born charges with their ground state (108 atoms, 12 k-points, further k-points of its own for the field's response, spin-polarised): 9.0 min on 16 vCPUs (AMD EPYC).", "phono3py, harmonic phonons, after a fit of force constants to given forces (54 atoms, 63 q-points): 5.8 min on 16 vCPUs (Intel Xeon).", "phono3py, phonon Boltzmann transport by relaxation times with three-phonon scattering, after a fit of force constants to given forces (54 atoms, 63 q-points): 11 min on 16 vCPUs (AMD EPYC).", "Together these used 47 vCPU-hours."]}}